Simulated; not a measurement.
{"film": "amorphous In₂O₃", "defect": "one added H", "method": "Plane-wave PAW DFT in VASP 6.6.1, with the potentials In_d, Ga_d_GW, Zn, O and H, at 450 eV, in a periodic amorphous cell of about 72 metal atoms, made self-consistent at the one k-point (¼, ¼, ¼). Each run begins with a rough one in PBEsol, which in a charged cell gives a BRMIX warning, as it starts from neutral atoms. Every run is a single point at a structure that r²SCAN relaxed in our DFT code, in a cell that a learned potential had quenched. A defect's structure is a minimum from a search about one site. It needn't be the lowest there, nor its charge the stable one. The cell has one defect for about 100 O, and a uniform background cancels any charge. Its O are matched to the perfect film's by the least movement, which also names any vacant site, and a distance from the defect is from the nearest of that site and its H. r²SCAN and LAK are meta-GGAs, and HSE06 is a screened hybrid. A shift is a core electron's binding energy, as XPS sees it, less its element's mean in the perfect cell. An initial-state shift has no hole, and is that of the depth of r²SCAN's 1s level, for the metals too. A shift with the hole comes from the cost in total energy of taking an electron from one atom's O 1s, In 3d, Ga 2p or Zn 2p shell and out of the cell, while the valence electrons relax, without spin, and the atoms and the other core electrons are held. That cost less the 1s level's depth is set against its mean over eight O, or two atoms of that metal, drawn at random from the perfect cell, and the difference is added to the initial-state shift. A defect's cell is aligned with the perfect one on the levels of the half of the atoms that lie furthest from the defect. The atoms described are any hydroxyl's O, the nearest metal to any H on metal and, where electrons are trapped, the nearby metal or pair of metals whose spheres gain most s electrons in r²SCAN. Beside an H, those must also match the metals that hold the electrons in our DFT code. If that leaves no O or no metal, the most changed one is added, which is that within 4 Å whose 1s level the defect moves most, up or down. In, Ga and Zn count as bonded to O within 2.65, 2.35 and 2.5 Å, and to H within 2.45, 2.2 and 2.25, and H to O within 1.3.", "film's_making": "The film is modelled by 7 cubic, periodic and stoichiometric cells of 180 atoms, with no surface and no hydrogen of their own. A learned potential cooled each from a melt, at 30 K/ps from 1,900 to 700 K, at no pressure. Most compositions were cooled more slowly, but those like this one then tend to crystallise. 5 more of this film's cells were dropped for beginning to crystallise. r²SCAN relaxed the cells to zero pressure, though a cube keeps a shear stress of about 1 GPa, and aged them: it put a vacancy (neutral, and +2) or a proton at each O, or a hydride beside each metal atom, relaxed, undid that and relaxed again, and kept any form that was over 0.04 eV lower with no O–O or metal–metal bond. A wider search can still find lower ones. A sputtered or ALD film isn't made so, and its structure may differ.", "known_errors": "An initial-state shift can have the wrong sign beside a defect: in our first 450 or so defects, r²SCAN's hole added 0.4 to 1.0 eV at a hydroxyl, and took 0.3 to 1.0 eV from a metal with trapped electrons, 0.2 ± 0.1 from a hydride's metal and 0.1 ± 0.2 from an O beside a vacancy. Beside a charged defect that was alone, with no free carriers, the shifts would be roughly 0.2 eV higher for each positive charge and lower for each negative one, which can be 100% of them, and that isn't added. The few drawn atoms leave the zero of the shifts with a hole unsure by about 0.04 eV, or 8% of a shift of 0.5 eV. In five defects' cells, a cutoff of 600 eV or four k-points moved r²SCAN's shifts by at most 0.01 eV, or 2% of their mean size. Between gases, such shifts were within about 5% of those of PySCF with all electrons, though each metal had only two or three gases. No larger cell was tried, and no second code has repeated a film.", "lab_check": "Against hydroxyls' measured O 1s shifts in eight crystalline hydroxides and oxyhydroxides, r²SCAN's were 14% (0.16 eV) off on average, mostly too small, which passes our bar of 25%. LAK's and HSE06's were 12% off. In amorphous InGaZnO₄, ZnGa₂O₄ and ZnAl₂O₄, seven separations of O 1s from a metal's line, less the same in that metal's own oxide, were 92% (0.23 eV) off in r²SCAN, which misses that bar, though the sources themselves scatter by 0.1 to 0.3 eV. The shifts of metal–metal bonds in GaSe and InSe had the right sign and were 33% too small, but are too few for a test. No shift at a vacancy or a hydride was checked.", "series": "XPS shifts: added H atoms in amorphous In₂O₃", "cell": {"name": "cell 5, site 128, from a search of the whole cell", "atoms_with_no_defect": "In72 O108", "side_Å": 13.43, "film's_density_g/cm³": 6.77}, "charge": "−1", "hydrogen_is": "a hydroxyl", "atoms_within_4_Å_of_the_defect_or_described_below,_by_their_numbers_in_this_cell,_xyz_in_Å": "H 180: 0.00 0.00 0.00; O 162: 0.38 -0.51 0.74; O 100: -1.25 0.48 -1.55; O 172: 2.01 1.24 -0.77; In 44: -0.22 -2.49 0.10; O 128: -0.52 2.00 1.57; In 14: -0.91 -0.05 2.44; In 8: -1.84 2.01 -0.18; In 34: 0.36 1.34 -2.50; In 66: 2.90 -0.55 -0.11; O 115: -2.65 0.45 1.24; In 6: 1.43 2.52 0.77; In 45: -1.43 -1.56 -2.22; O 89: 1.95 -2.38 -0.56; O 160: -0.09 2.95 -1.06; O 154: -2.01 -2.39 1.12; O 141: 0.44 -0.94 -3.19; O 155: -0.07 -1.90 3.18; O 139: 3.02 -0.99 2.05; In 59: -3.70 -1.28 0.47", "about_this_form": ["Unlike most, this form came from a search of the whole cell, and its H lies within 3.5 Å of the site.", "In r²SCAN this form's highest filled level lies over the conduction edge or within 0.3 eV of it, so in a larger cell the band may take its electrons.", "Its H is bonded as at charge +1, and metals nearby trap the two further electrons. Except in Ga-rich films with no In, such forms nearly always lie over their site's form at +1 in HSE06, even with the Fermi level at the conduction edge."], "atoms": [{"line": "O 1s of atom 162", "is": "a hydroxyl's O", "neighbours_(and_how_many_O_each_metal_has)": "In at 2.17 Å (4 O), In at 2.19 Å (6 O); H at 0.975 Å", "from_the_defect_Å": 0.97, "in_the_perfect_film": "In at 2.06 Å (5 O), In at 2.12 Å (6 O), In at 2.35 Å (6 O)", "moved_from_there_Å": 0.34, "initial-state_shift_in_r²SCAN_eV": 0.7, "of_which_the_change_from_the_perfect_film_eV": 1.47, "shift_with_the_hole_eV": {"r²SCAN": 1.4, "LAK": 1.53, "HSE06": 1.36}}, {"line": "In 3d of atom 45", "is": "a metal with a share of the trapped electrons", "neighbours": "O at 2.15, 2.20, 2.21 and 2.29 Å; nearest metal In at 2.78 Å", "from_the_defect_Å": 3.07, "in_the_perfect_film": "O at 2.11, 2.14, 2.17, 2.21, 2.27 and 2.59 Å; nearest metal In at 3.28 Å", "moved_from_there_Å": 0.16, "s_electrons_gained_in_r²SCAN": 0.16, "initial-state_shift_in_r²SCAN_eV": 0.34, "of_which_the_change_from_the_perfect_film_eV": 0.1, "shift_with_the_hole_eV": {"r²SCAN": -0.27, "LAK": -0.31, "HSE06": -0.31}}, {"line": "In 3d of atom 44", "is": "a metal with a share of the trapped electrons", "neighbours": "O at 2.07, 2.10, 2.17 and 2.27 Å; nearest metal In at 2.78 Å", "from_the_defect_Å": 2.5, "in_the_perfect_film": "O at 2.06, 2.09, 2.11, 2.20 and 2.23 Å; nearest metal In at 3.10 Å", "moved_from_there_Å": 0.79, "s_electrons_gained_in_r²SCAN": 0.06, "initial-state_shift_in_r²SCAN_eV": 0.24, "of_which_the_change_from_the_perfect_film_eV": 0.22, "shift_with_the_hole_eV": {"r²SCAN": -0.23, "LAK": -0.32, "HSE06": -0.27}}], "other_atoms_within_4_Å": {"columns": "the atom (and its neighbours), its distance from the defect in Å, its initial-state shift in r²SCAN, and the change in that from the perfect film, in eV", "rows": ["O 100 (In3) 2.05 -0.15 0.08", "O 172 (In4) 2.49 0.06 0.11", "O 128 (In4) 2.59 -0.31 -0.05", "In 14 (6 O) 2.61 0.02 0.15", "In 8 (6 O) 2.73 -0.47 -0.10", "In 34 (6 O) 2.86 0.07 -0.05", "In 66 (5 O, was 6 O) 2.95 0.00 0.08", "O 115 (In4) 2.97 0.13 -0.11", "In 6 (6 O) 3.00 -0.16 0.00", "O 89 (In4) 3.13 0.25 0.17", "O 160 (In4) 3.13 -0.25 0.02", "O 154 (In3) 3.31 -0.59 -0.52", "O 141 (In4) 3.36 0.00 -0.02", "O 155 (In3, was In4) 3.70 -0.11 -0.61", "O 139 (In4) 3.78 0.41 0.06", "In 59 (6 O) 3.94 -0.32 -0.14"]}, "initial-state_shifts_in_r²SCAN_of_the_cell's_107_O_other_than_a_hydroxyl's": {"mean_change_from_the_perfect_film_of_the_10_within_4_Å_eV": -0.09, "greatest_eV": {"here": 0.76, "at_the_same_sites_in_the_perfect_film": 0.71}, "number_over_+0.8_eV": {"here": 0, "at_the_same_sites_in_the_perfect_film": 0}}, "rough_addition_to_the_shifts_beside_the_defect_if_it_were_alone,_with_no_background_or_free_carriers,_as_a_point_charge_in_the_film's_calculated_static_permittivity_eV": -0.16, "mean_seconds_for_one_hole_on_16_vCPUs,_with_the_last_two_starting_from_r²SCAN's_orbitals": {"the start in PBEsol": 210, "r²SCAN": 317, "LAK": 476, "HSE06": 1996}, "run_times": ["r²SCAN ground state, with core levels and field gradients, in VASP, 2 runs (180 to 181 atoms): 428 to 911 s each on 16 vCPUs (AMD EPYC).", "single points with a core hole in r²SCAN, then LAK, then HSE06, in VASP, 3 runs (181 atoms): 2,410 to 3,842 s each on 16 vCPUs (AMD EPYC, Intel Xeon).", "LAK ground state, with core levels and field gradients, in VASP (181 atoms): 787 s on 16 vCPUs (Intel Xeon).", "HSE06 ground state, with core levels and field gradients, in VASP (181 atoms): 2,326 s on 16 vCPUs (Intel Xeon)."]}